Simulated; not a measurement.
{"formula": "PdPtCu2", "space_group": "Fm-3m", "property": "optical response and colour of a metal", "method": {"name": "r²SCAN", "program": "dft", "known_error": "In our tests on 21 metals, its reflectance near 633 nm missed the measured one by 4 percentage points in the median, but by 19 to 28 in copper, TiN and AuAl₂, and in an earlier test by 38 in VN."}, "notes": ["The spectrum is that of independent particles, without local fields or spin–orbit coupling. The free electrons' damping isn't calculated, but taken as 0.1 eV. The transitions between bands are smeared by 0.1 eV, and their lifetimes, which would smooth peaks and dips, are left out.", "A reflectance is a flat surface's at normal incidence, and the colour is that of its mirror reflection in daylight. They and ε are means over polarisations. The film is free-standing and has that mean ε, and the sunlight is AM1.5G. The sphere is far smaller than the wavelength, and a value for a range is a mean over photon energy.", "r²SCAN puts the filled d bands of Cu too high, so any transitions from them begin too low, in a true metal by some tenths of an eV.", "The lowest plasmon is taken as the first energy at which ε₁ rises through zero with an ε₂ under 2, or under 5 if that zero is sharp."], "caution": "The crystal's structure or ground state is in some doubt; see the notes after the results.", "structure": {"cell": {"a": 5.971}, "sites": [["Pd", "4a", 0, 0, 0], ["Pt", "4b", 0.5, 0.5, 0.5], ["Cu", "8c", 0.25, 0.25, 0.25]], "relaxed_in": "r²SCAN", "starting_structure": "a calculated one from the Alexandria database"}, "values": {"unscreened_plasma_energy_of_free_electrons_eV": 5.92, "lowest_plasmon_eV": null, "interband_onset_eV": null, "reflectance_percent": {"450 nm": 57, "550 nm": 62, "633 nm": 64, "650 nm": 64}, "permittivity_at_633_nm": {"ε1": -8.9, "ε2": 21}, "interband_ε2": {"0.5 eV": 45, "0.75 eV": 31, "1 eV": 23, "1.25 eV": 24, "1.5 eV": 23, "2 eV": 20, "3 eV": 10, "5 eV": 5.0}, "plasmonic_quality_−ε1/ε2_at_633_nm": 0.43, "colour_CIELAB": {"L*": 83, "a*": 0, "b*": 4, "C*": 4}, "sunlight_absorbed_by_an_opaque_piece_percent": 34, "daylight_through_a_10_nm_film_percent": 25, "absorption_of_a_small_sphere_in_water_um2_per_um3": {"400 to 700 nm": 18, "700 to 1350 nm": 5.2}, "mean_interband_ε2_from_800_to_2500_nm": 28}, "ground_state": {"method": "r²SCAN", "program": "dft", "energy_above_hull_meV_per_atom": 20, "magnetic_order": "none"}, "notes_on_the_results": {"notes": ["The mean ε₁ first rises through zero at 5.03 eV, but with an ε₂ of 5.0 that is too damped to count as a plasmon. The mean ε has no plasmon up to 24 eV.", "The mean ε₂ of the transitions between bands is already over 1 at 0.3 eV, the lowest energy that is looked at, so no onset is given.", "The absorption of a small sphere of it in water has no strong, clear peak between 0.5 and 5 eV, but rises to 73 μm² per μm³ by 5 eV. The sphere's plasmon needs ε₁ near −3.5 and a small ε₂.", "The remaining notes are on the crystal's structure and ground state.", "Another structure of this formula, one from Alexandria in space group Cmmm, lies 10 meV per atom below the crystal.", "Spin–orbit coupling takes the ground state's density of states at the Fermi level from 0.96 to 0.63 per eV per atom. So large a change may come from a sharp peak, and is then unreliable."]}, "run_times": {"this_property": ["r²SCAN single point with independent-particle optics (4 atoms, 10×10×10 k-mesh, 66 bands, k·p interpolation between the k-points): 46 s on 4 vCPUs (AMD EPYC)."]}}